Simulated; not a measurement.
{"reaction": "SiMe3(acac) → SiMe2(acac) + Me", "what": "Loss of Me from (acetylacetonato)trimethylsilane as a radical, in the gas", "ligands": {"Me": "methyl", "acac": "acetylacetonato"}, "about": "Each species is calculated as one uncharged molecule in vacuum, in its lowest form found, whatever its form in a real solid, liquid or vapour. Molecules are chosen to fill series, and some have never been made.", "series": ["Loss of Me from MMe3(acac) as a radical, in the gas", "Loss of X from Si(acac)X3 as a radical, in the gas", "Loss of Me from SiMe3Z as a radical, in the gas"], "method": {"program": "The DFT code, in Gaussian basis sets, with all electrons and scalar relativity (X2C).", "structures": "Shapes, conformers and spins were searched with the learned potential OrbMol-v2. The lowest few of each spin were then relaxed in PBE0-D3(BJ), which also gave the harmonic vibrations. That used x2c-TZVPPall on C and H, and the energies' basis on other atoms.", "energies": "Single points on those structures, each with a search for lower electronic states, in x2c-TZVPPall (quadruple zeta from K on) with added diffuse functions, and with no counterpoise correction. Open shells are unrestricted, and so is a singlet where that lowers it. Each species has the spin that is lowest in ωB97M-V, which is the main method. ωB97M(2) is a double hybrid.", "CCSD(T)": "On restricted Hartree–Fock orbitals, in x2c-TZVPPall, plus MP2's change on going to x2c-QZVPPall with added diffuse functions. Hf to Hg instead have cc-pwCVTZ-PP and cc-pwCVQZ-PP, with core potentials. The valence is correlated, with any shells just under it, and the rest is frozen. It isn't extrapolated to a complete basis.", "thermal_terms": "An ideal gas at 1 bar, of rigid rotors with PBE0-D3(BJ)'s unscaled harmonic vibrations. The entropy of modes under about 100 cm⁻¹ is damped by Grimme's formula. Only one conformer counts, so entropies and free energies of floppy molecules are rough. All the methods share these terms, and the spin–orbit shift.", "charges_and_bond_orders": "Intrinsic charges and spin populations come from the DFT code's own form of intrinsic atomic orbitals, and bond orders are Wiberg–Mayer indices in similar orbitals.", "spin_orbit_coupling": "Only degenerate radicals' first-order lowering is counted, from their PBE0 orbitals, or for a free atom from the DFT code's built-in PBE atom."}, "check_against_measurements": "On 36 measured main-group bond enthalpies (nearly all to H, halogens or alkyls, and none of them to Ga or In), ωB97M-V is off by a mean of 10 kJ/mol (3.1%), and passes the marks that were set beforehand. Its changes between like molecules are 18% off, and 40 of the 40 clear ones have the right sign. The other methods' mean errors are PBE0-D3(BJ) 4.7% on 39, r²SCAN-D4 5.4% on 39, ωB97M(2) 3.3%, CCSD(T) 3.3% on 38. Cases that the two ωB97M functionals were probably fitted to don't count for those.", "check_of_the_search": "Of 139 random reactions that were searched again, with 2.5 times the effort and other random starts, 0 of 263 species and 2 of 32 saddles came out over 4 kJ/mol lower. The largest fall in a barrier was 41 kJ/mol (13%). The reaction enthalpies moved by a mean of 0.1 kJ/mol (0.04%). That leaves out 1 whose repeat hadn't ended.", "products_less_reactants": {"enthalpy_at_298_K_kJ_per_mol": {"ωB97M-V": 184.3, "PBE0-D3(BJ)": 171.2, "r²SCAN-D4": 152.0, "ωB97M(2)": 189.3, "CCSD(T)": 177.3}, "agreement": "The 5 values agree on its sign. They span 37 kJ/mol, or 20% of ωB97M-V's.", "its_parts_kJ_per_mol": {"ωB97M-V electronic energy": 200.9, "spin–orbit shift": 0.0, "PBE0-D3(BJ) zero-point energy": -18.6, "heating to 298 K": 2.0}, "PBE0-D3(BJ)_entropy_at_298_K_J_per_mol_K": 136, "ωB97M-V_Gibbs_energy_at_1_bar_kJ_per_mol": {"298 K": 144, "500 K": 114, "700 K": 83}, "D3(BJ)_dispersion's_part_of_PBE0's_value_kJ_per_mol": 8.0}, "the_broken_bond_in_PBE0-D3(BJ)": {"ligand": "Me", "distances_Å": {"Si–C": 1.864}, "bond_order": 0.88, "relaxed_force_constant_N_per_m": 290, "ligand's_intrinsic_charge_e": -0.29, "ligand's_Bader_charge_e": -0.7, "electronic_energy_to_part_the_unrelaxed_fragments_kJ_per_mol": 431, "their_relaxation_afterwards_kJ_per_mol": {"the rest": -207, "the ligand": -36}}, "ceilings_on_the_rate": {"method": "A rough ceiling, as no path was searched: the equilibrium constant, times the rate at which the two products would rejoin if every collision of hard spheres 5 Å across did so, and at most kT/h. A barrier to rejoining, a change of spin or the need to line up makes the real rate lower, perhaps by powers of ten. It's the forward rate alone, in the high-pressure limit, so a small molecule at a reactor's pressure can be far slower, and a surface far faster. The rates aren't checked against measurements, and an error of 10 kJ/mol changes one 8-fold at 300 °C. The methods share their entropies, whose error can be tenfold too, and isn't in the spread.", "200 °C": {"log10_of_the_rate_per_s": {"ωB97M-V": -3.0, "PBE0-D3(BJ)": -1.5, "r²SCAN-D4": 0.6, "ωB97M(2)": -3.5, "CCSD(T)": -2.2}, "spread_across_methods_in_powers_of_ten": 4.1, "in_ωB97M-V": {"set_by": "the products' parting", "ΔH_kJ_per_mol": 184, "log10_of_the_prefactor_of_exp(−ΔH/RT)_per_s": 17.3}}, "300 °C": {"log10_of_the_rate_per_s": {"ωB97M-V": 0.6, "PBE0-D3(BJ)": 1.8, "r²SCAN-D4": 3.6, "ωB97M(2)": 0.2, "CCSD(T)": 1.3}, "spread_across_methods_in_powers_of_ten": 3.4, "in_ωB97M-V": {"set_by": "the products' parting", "ΔH_kJ_per_mol": 184, "log10_of_the_prefactor_of_exp(−ΔH/RT)_per_s": 17.4}}, "400 °C": {"log10_of_the_rate_per_s": {"ωB97M-V": 3.2, "PBE0-D3(BJ)": 4.2, "r²SCAN-D4": 5.7, "ωB97M(2)": 2.8, "CCSD(T)": 3.7}, "spread_across_methods_in_powers_of_ten": 2.9, "in_ωB97M-V": {"set_by": "the products' parting", "ΔH_kJ_per_mol": 183, "log10_of_the_prefactor_of_exp(−ΔH/RT)_per_s": 17.4}}}, "species": [{"species": "SiMe3(acac)", "name": "(acetylacetonato)trimethylsilane", "formula": "C8H16O2Si", "spin": "singlet", "starts_relaxed": {"by the learned potential": 40, "by DFT, until clearly higher": 3}, "in_PBE0-D3(BJ)": {"bonds_to_the_centre": [{"ligand": "Me", "count": 3, "distances_Å": {"Si–C": 1.864}, "bond_order": 0.88, "relaxed_force_constant_N_per_m": 290, "ligand's_intrinsic_charge_e": -0.29}, {"ligand": "acac", "count": 1, "binds": "by 1 of its 2 possible donor atoms", "distances_Å": {"Si–O": [1.683, 5.514]}, "sum_of_those_bonds'_orders": 0.7, "relaxed_force_constant_N_per_m": 364, "ligand's_intrinsic_charge_e": -0.51}], "angles_degrees": {"C–Si–C": [111, 112], "C–Si–O": [103, 110]}, "centre's_charge_e": {"intrinsic": 1.38, "Bader": 2.96}, "dipole_moment_D": 4.29, "highest_filled_level_eV": -6.84, "orbital_gap_eV": 5.85, "zero_point_energy_kJ_per_mol": 587.0, "entropy_at_298_K_J_per_mol_K": 519, "strongest_harmonic_infrared_bands_[cm⁻¹,km/mol]": [[864, 328], [891, 196], [1194, 191], [1335, 202], [1650, 669]], "atoms_Å": "Si 0.000 0.000 0.000; C 1.318 1.267 -0.361; H 1.108 2.187 0.190; H 1.333 1.512 -1.426; H 2.317 0.931 -0.081; C 0.012 -0.531 1.787; H 0.988 -0.891 2.116; H -0.714 -1.329 1.954; H -0.266 0.312 2.424; C -1.677 0.637 -0.484; H -2.445 -0.120 -0.313; H -1.938 1.523 0.098; H -1.700 0.908 -1.542; C 0.892 -3.227 -2.189; C 1.192 -2.219 -1.143; O 0.198 -1.337 -1.002; C 2.320 -2.162 -0.399; C 3.464 -3.068 -0.469; C 4.575 -2.739 0.502; O 3.571 -4.020 -1.221; H -0.037 -3.741 -1.928; H 0.715 -2.712 -3.136; H 1.703 -3.940 -2.292; H 2.404 -1.368 0.332; H 5.386 -3.453 0.389; H 4.200 -2.765 1.528; H 4.947 -1.727 0.322"}}, {"species": "SiMe2(acac)", "name": "(acetylacetonato)dimethylsilicon", "formula": "C7H13O2Si", "spin": "doublet", "⟨S²⟩_in_ωB97M-V": 0.777, "starts_relaxed": {"by the learned potential": 24, "by DFT, until clearly higher": 1}, "in_PBE0-D3(BJ)": {"bonds_to_the_centre": [{"ligand": "Me", "count": 2, "distances_Å": {"Si–C": 1.844}, "bond_order": 0.88, "relaxed_force_constant_N_per_m": 313, "ligand's_intrinsic_charge_e": -0.29}, {"ligand": "acac", "count": 1, "binds": "by 2 of its 2 possible donor atoms", "distances_Å": {"Si–O": [1.661, 1.661]}, "sum_of_those_bonds'_orders": 1.45, "ligand's_intrinsic_charge_e": -0.98}], "angles_degrees": {"C–Si–C": [114], "C–Si–O": [109, 110], "O–Si–O": [105]}, "centre's_charge_e": {"intrinsic": 1.57, "Bader": 3.07}, "centre's_intrinsic_spin_population": 0.01, "dipole_moment_D": 0.71, "highest_filled_level_eV": -4.06, "orbital_gap_eV": 3.25, "zero_point_energy_kJ_per_mol": 490.2, "entropy_at_298_K_J_per_mol_K": 460, "strongest_harmonic_infrared_bands_[cm⁻¹,km/mol]": [[819, 132], [1038, 232], [1331, 172], [1424, 147], [3019, 113]], "atoms_Å": "Si 0.000 0.000 0.000; C 1.662 -0.779 0.179; H 2.442 -0.017 0.226; H 1.713 -1.371 1.095; H 1.871 -1.434 -0.667; C -0.456 1.137 1.390; H 0.255 1.962 1.473; H -0.474 0.605 2.344; H -1.448 1.560 1.217; C -3.375 -1.900 -0.620; C -2.267 -0.957 -0.889; O -1.146 -1.194 -0.141; C -2.298 0.071 -1.815; C -1.252 0.931 -2.101; C -1.278 2.000 -3.123; O -0.059 0.828 -1.439; H -3.694 -1.845 0.426; H -3.060 -2.933 -0.801; H -4.233 -1.683 -1.256; H -3.214 0.205 -2.375; H -1.098 2.982 -2.672; H -0.490 1.846 -3.868; H -2.239 2.024 -3.636"}}, {"species": "Me", "name": "methyl radical", "formula": "CH3", "smiles": "[CH3]", "spin": "doublet", "⟨S²⟩_in_ωB97M-V": 0.753}], "run_times": ["search over shapes, conformers and spins, with the learned potential OrbMol-v2, 3 runs (4 to 27 atoms): 14 to 158 s each on 4 vCPUs (AMD EPYC).", "PBE0-D3(BJ) relaxations and vibrations, in the DFT code (27 atoms): 194 s on 16 vCPUs (AMD EPYC).", "single points in four functionals, with PBE0's charges and bond orders, in the DFT code (27 atoms): 124 s on 16 vCPUs (AMD EPYC).", "PBE0-D3(BJ) relaxations and vibrations, in the DFT code (23 atoms): 150 s on 8 vCPUs (AMD EPYC).", "single points in four functionals, with PBE0's charges and bond orders, in the DFT code (23 atoms): 133 s on 8 vCPUs (AMD EPYC).", "PBE0-D3(BJ) relaxations and vibrations, in the DFT code (4 atoms): 14 s on 4 vCPUs (Intel Xeon).", "single points in four functionals, with PBE0's charges and bond orders, in the DFT code (4 atoms): 15 s on 4 vCPUs (AMD EPYC).", "CCSD(T) in a triple-zeta basis, and MP2 in a quadruple-zeta one, in the DFT code, 2 runs (23 to 27 atoms): 31 to 58 s each on one H200.", "CCSD(T) in a triple-zeta basis, and MP2 in a quadruple-zeta one, in the DFT code (4 atoms): 4 s on 4 vCPUs (AMD EPYC).", "PBE0-D3(BJ) single points of the two unrelaxed fragments, in the DFT code (23 atoms): 10 s on 8 vCPUs (AMD EPYC)."]}